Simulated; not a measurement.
{"formula": "CsIOF4", "space_group": "Pnma", "property": "phonon spectrum", "method": {"name": "harmonic phonons by finite displacements in r²SCAN", "program": "The DFT code for the forces and phonopy 4.13 for the dynamical matrices, with our own scripts for the force constants, their interpolation and the sums", "known_error": "In our tests of r²SCAN on insulators without moments, the highest optical frequency at Γ, without any longitudinal shift, was typically 1.3% from the measured one (91 crystals) and the entropy at 298 K 1.2% (62), with nine in ten within about 6 and 4%, but one soft polar mode was 30% too low. Those tests had phonopy's usual interpolation, and not this one, which hasn't been tested against measurement. It's least sure for the softest sound waves, which it can make too stiff or too soft, and so for the displacements, above all in layers, chains or molecules."}, "notes": ["The force constants are from frozen waves at 8 distinct wavevectors, on a superlattice that is at least 12 Å across.", "The LO–TO splitting is from Born charges and ε∞ found by perturbation theory with r²SCAN.", "The optical frequencies at Γ are without the shift of the longitudinal modes.", "The sums over the modes are given whether or not the crystal survives to each temperature, and leave out anharmonicity and thermal expansion.", "An instability between the calculated wavevectors could be missed, as could a weak one to a uniform strain.", "The Debye temperature is that of a Debye spectrum with the same mean frequency, and can lie far from the usual one, which rests on the sound waves.", "Wavevectors q are in the reciprocal axes of the conventional cell.", "The values leave out spin–orbit coupling.", "The remaining notes are on the crystal's structure and ground state.", "The gap of a halide in r²SCAN is typically 25 to 35% too narrow, by our tests.", "With spin–orbit coupling a gap in r²SCAN is usually too narrow, so it needn't be nearer the real one than the gap without."], "structure": {"cell": {"a": 6.166, "b": 6.057, "c": 15.399}, "sites": [["Cs", "4c", 0.2147, 0.25, 0.102], ["I", "4c", 0.2278, 0.25, 0.8378], ["O", "4c", 0.4877, 0.25, 0.6012], ["F", "8d", 0.098, 0.0162, 0.7613], ["F", "8d", 0.1529, 0.5207, 0.4159]], "relaxed_in": "r²SCAN", "starting_structure": "a measured one from the Crystallography Open Database"}, "values": {"has_imaginary_modes": false, "highest_frequency_cm-1": 900, "optical_frequencies_at_gamma_cm-1": [18, 19, 30, 34, 37, 41, 46, 49, 51, 51, 51, 52, 53, 55, 59, 60, 63, 66, 67, 67, 68, 70, 73, 74, 74, 77, 85, 86, 88, 88, 90, 101, 102, 133, 135, 136, 138, 146, 146, 148, 148, 189, 189, 203, 204, 205, 205, 209, 210, 263, 263, 270, 279, 354, 355, 356, 357, 357, 358, 358, 359, 412, 413, 442, 442, 461, 461, 466, 467, 468, 472, 480, 509, 509, 518, 519, 533, 889, 891, 891, 893], "highest_longitudinal_frequency_at_gamma_cm-1": 900, "frequencies_at_zone_boundary_cm-1": {"q = (0, 0, 1/2)": [11, 11, 12, 12, 28, 28, 34, 34, 38, 38, 50, 50, 50, 50, 52, 52, 58, 58, 64, 64, 65, 65, 71, 71, 73, 73, 75, 75, 85, 85, 86, 86, 90, 90, 102, 102, 134, 134, 137, 137, 146, 146, 148, 148, 189, 189, 204, 204, 205, 205, 210, 210, 263, 263, 278, 278, 354, 354, 358, 358, 358, 358, 359, 359, 412, 412, 442, 442, 463, 463, 463, 463, 477, 477, 509, 509, 518, 518, 534, 534, 891, 891, 893, 893], "q = (1/2, 0, 0)": [30, 30, 32, 32, 36, 36, 37, 37, 43, 43, 49, 49, 51, 51, 54, 54, 58, 58, 64, 64, 66, 66, 68, 68, 72, 72, 75, 75, 87, 87, 88, 88, 90, 90, 90, 90, 134, 134, 136, 136, 146, 146, 148, 148, 196, 196, 197, 197, 208, 208, 209, 209, 270, 270, 282, 282, 354, 354, 355, 355, 357, 357, 358, 358, 428, 428, 429, 429, 463, 463, 465, 465, 474, 474, 484, 484, 509, 509, 527, 527, 894, 894, 896, 896], "q = (0, 1/2, 1/2)": [31, 31, 36, 36, 45, 45, 45, 45, 47, 47, 48, 48, 51, 51, 55, 55, 59, 59, 60, 60, 69, 69, 71, 71, 72, 72, 76, 76, 81, 81, 90, 90, 94, 94, 98, 98, 138, 138, 139, 139, 142, 142, 142, 142, 189, 189, 198, 198, 200, 200, 208, 208, 262, 262, 271, 271, 354, 354, 354, 354, 360, 360, 363, 363, 428, 428, 439, 439, 454, 454, 460, 460, 493, 493, 506, 506, 513, 513, 542, 542, 888, 888, 889, 889], "q = (1/2, 1/2, 0)": [32, 32, 32, 32, 39, 39, 39, 39, 46, 46, 46, 46, 52, 52, 52, 52, 60, 60, 60, 60, 72, 72, 72, 72, 77, 77, 77, 77, 86, 86, 86, 86, 91, 91, 91, 91, 138, 138, 138, 138, 142, 142, 142, 142, 198, 198, 198, 198, 199, 199, 199, 199, 269, 269, 269, 269, 354, 354, 354, 354, 363, 363, 363, 363, 447, 447, 447, 447, 452, 452, 452, 452, 492, 492, 492, 492, 510, 510, 510, 510, 891, 891, 891, 891], "q = (1/2, 1/2, 1/2)": [32, 32, 32, 32, 37, 37, 37, 37, 46, 46, 46, 46, 54, 54, 54, 54, 58, 58, 58, 58, 73, 73, 73, 73, 77, 77, 77, 77, 86, 86, 86, 86, 91, 91, 91, 91, 138, 138, 138, 138, 141, 141, 141, 141, 198, 198, 198, 198, 199, 199, 199, 199, 269, 269, 269, 269, 354, 354, 354, 354, 362, 362, 362, 362, 447, 447, 447, 447, 451, 451, 451, 451, 492, 492, 492, 492, 510, 510, 510, 510, 891, 891, 891, 891], "q = (1/2, 0, 1/2)": [33, 33, 33, 33, 34, 34, 34, 34, 48, 48, 50, 50, 51, 51, 53, 53, 58, 58, 60, 60, 66, 66, 68, 68, 72, 72, 76, 76, 87, 87, 88, 88, 90, 90, 90, 90, 134, 134, 136, 136, 146, 146, 148, 148, 196, 196, 197, 197, 208, 208, 208, 208, 271, 271, 282, 282, 355, 355, 355, 355, 357, 357, 358, 358, 428, 428, 429, 429, 463, 463, 466, 466, 474, 474, 484, 484, 509, 509, 527, 527, 894, 894, 896, 896], "q = (0, 1/2, 0)": [34, 34, 36, 36, 41, 41, 45, 45, 48, 48, 48, 48, 53, 53, 54, 54, 59, 59, 61, 61, 67, 67, 70, 70, 73, 73, 78, 78, 80, 80, 90, 90, 95, 95, 98, 98, 138, 138, 139, 139, 142, 142, 142, 142, 189, 189, 198, 198, 200, 200, 208, 208, 262, 262, 271, 271, 354, 354, 354, 354, 360, 360, 363, 363, 428, 428, 439, 439, 455, 455, 457, 457, 496, 496, 506, 506, 512, 512, 541, 541, 888, 888, 889, 889]}, "dispersion_cm-1": {"(ζ, 0, 0)": {"ζ = 0": [0, 0, 0, 18, 19, 30, 34, 37, 41, 46, 49, 51, 51, 52, 53, 54, 55, 59, 63, 66, 67, 67, 67, 71, 73, 74, 74, 74, 77, 86, 86, 88, 88, 90, 101, 102, 133, 135, 136, 138, 146, 147, 148, 148, 189, 189, 203, 204, 205, 205, 209, 211, 263, 270, 279, 287, 354, 355, 356, 357, 357, 358, 358, 359, 412, 413, 442, 442, 461, 461, 467, 468, 472, 480, 480, 509, 509, 519, 533, 536, 889, 891, 893, 900], "ζ = 1/4*": [16, 20, 25, 26, 30, 33, 35, 38, 42, 44, 49, 50, 51, 51, 52, 52, 58, 59, 63, 64, 66, 68, 69, 70, 71, 71, 78, 79, 80, 83, 86, 88, 88, 90, 97, 98, 133, 135, 136, 137, 145, 147, 147, 148, 191, 191, 202, 203, 205, 206, 209, 210, 267, 270, 280, 286, 354, 355, 356, 356, 357, 358, 358, 358, 417, 418, 438, 438, 461, 462, 466, 468, 472, 478, 480, 498, 509, 515, 526, 532, 891, 893, 894, 899], "ζ = 1/2": [30, 30, 32, 32, 36, 36, 37, 37, 43, 43, 49, 49, 51, 51, 54, 54, 58, 58, 64, 64, 66, 66, 68, 68, 72, 72, 75, 75, 87, 87, 88, 88, 90, 90, 90, 90, 134, 134, 136, 136, 146, 146, 148, 148, 196, 196, 197, 197, 208, 208, 209, 209, 270, 270, 282, 282, 354, 354, 355, 355, 357, 357, 358, 358, 428, 428, 429, 429, 463, 463, 465, 465, 474, 474, 484, 484, 509, 509, 527, 527, 894, 894, 896, 896]}, "(0, ζ, 0)": {"ζ = 0": [0, 0, 0, 18, 19, 30, 34, 37, 41, 46, 49, 51, 51, 51, 52, 53, 55, 59, 60, 66, 67, 67, 67, 70, 71, 73, 74, 74, 77, 85, 86, 88, 88, 101, 102, 103, 133, 136, 136, 138, 146, 146, 148, 148, 189, 189, 203, 204, 205, 205, 209, 211, 263, 263, 270, 279, 354, 355, 356, 357, 358, 358, 359, 360, 412, 413, 442, 445, 461, 461, 466, 467, 472, 480, 509, 509, 518, 519, 533, 552, 889, 891, 891, 893], "ζ = 1/4*": [15, 21, 26, 30, 32, 37, 39, 44, 45, 46, 47, 51, 52, 54, 55, 55, 58, 58, 61, 63, 64, 66, 69, 70, 72, 73, 75, 77, 79, 80, 88, 89, 92, 100, 100, 100, 137, 138, 139, 141, 142, 142, 144, 145, 189, 189, 200, 201, 204, 205, 206, 207, 262, 263, 270, 275, 354, 354, 354, 354, 360, 360, 361, 361, 419, 421, 440, 442, 458, 459, 460, 462, 480, 508, 508, 510, 515, 517, 517, 551, 888, 889, 890, 891], "ζ = 1/2": [34, 34, 36, 36, 41, 41, 45, 45, 48, 48, 48, 48, 53, 53, 54, 54, 59, 59, 61, 61, 67, 67, 70, 70, 73, 73, 78, 78, 80, 80, 90, 90, 95, 95, 98, 98, 138, 138, 139, 139, 142, 142, 142, 142, 189, 189, 198, 198, 200, 200, 208, 208, 262, 262, 271, 271, 354, 354, 354, 354, 360, 360, 363, 363, 428, 428, 439, 439, 455, 455, 457, 457, 496, 496, 506, 506, 512, 512, 541, 541, 888, 888, 889, 889]}, "(0, 0, ζ)": {"ζ = 0": [0, 0, 0, 18, 19, 30, 34, 37, 41, 46, 49, 51, 51, 51, 52, 53, 55, 59, 60, 63, 67, 67, 67, 71, 72, 74, 74, 77, 85, 85, 86, 88, 88, 90, 101, 103, 133, 135, 136, 138, 146, 146, 148, 149, 189, 189, 203, 204, 205, 205, 209, 211, 263, 263, 278, 279, 354, 355, 357, 357, 358, 358, 359, 360, 412, 413, 442, 442, 461, 461, 466, 468, 472, 480, 509, 509, 518, 519, 533, 535, 891, 891, 893, 893], "ζ = 1/4*": [6, 6, 14, 16, 17, 32, 36, 36, 39, 42, 47, 49, 51, 52, 53, 53, 57, 59, 62, 63, 66, 66, 68, 71, 72, 73, 74, 76, 85, 85, 86, 87, 89, 90, 101, 103, 133, 135, 137, 138, 146, 146, 148, 149, 189, 189, 203, 204, 204, 205, 210, 210, 263, 263, 278, 279, 354, 355, 357, 357, 358, 358, 359, 360, 412, 413, 442, 442, 461, 462, 465, 466, 474, 479, 509, 509, 518, 519, 533, 534, 891, 891, 893, 893], "ζ = 1/2": [11, 11, 12, 12, 28, 28, 34, 34, 38, 38, 50, 50, 50, 50, 52, 52, 58, 58, 64, 64, 65, 65, 71, 71, 73, 73, 75, 75, 85, 85, 86, 86, 90, 90, 102, 102, 134, 134, 137, 137, 146, 146, 148, 148, 189, 189, 204, 204, 205, 205, 210, 210, 263, 263, 278, 278, 354, 354, 358, 358, 358, 358, 359, 359, 412, 412, 442, 442, 463, 463, 463, 463, 477, 477, 509, 509, 518, 518, 534, 534, 891, 891, 893, 893]}}, "density_of_states": {"bin_width_cm-1": 50, "percent_of_modes": [14, 29, 10, 4, 6, 5, 0, 10, 5, 8, 6, 0, 0, 0, 0, 0, 0, 5]}, "mean_frequency_cm-1": 239, "mean_frequency_by_element_cm-1": {"Cs": 55, "I": 200, "O": 447, "F": 242}, "debye_temperature_of_the_mean_frequency_K": 458, "widest_gap_cm-1": 336, "branch_groups": [{"branches": 36, "range_cm-1": [0, 103], "kinetic_energy_percent": {"F": 39, "Cs": 33, "I": 20}}, {"branches": 8, "range_cm-1": [133, 149], "kinetic_energy_percent": {"F": 91}}, {"branches": 8, "range_cm-1": [189, 211], "kinetic_energy_percent": {"F": 99}}, {"branches": 4, "range_cm-1": [262, 287], "kinetic_energy_percent": {"F": 69, "I": 27}}, {"branches": 8, "range_cm-1": [354, 363], "kinetic_energy_percent": {"O": 66, "F": 29}}, {"branches": 16, "range_cm-1": [412, 552], "kinetic_energy_percent": {"F": 85, "I": 15}}, {"branches": 4, "range_cm-1": [888, 900], "kinetic_energy_percent": {"O": 88, "I": 11}}], "zero_point_energy_meV_per_atom": 44.4, "vibrational_free_energy_meV_per_atom": {"50 K": 43, "100 K": 37, "200 K": 15, "298 K": -16, "600 K": -152, "1000 K": -389}, "vibrational_entropy_J_per_K_mol_atoms": {"50 K": 7.1, "100 K": 15.1, "200 K": 26.5, "298 K": 34.6, "600 K": 50.6, "1000 K": 62.9}, "isochoric_heat_capacity_J_per_K_mol_atoms": {"50 K": 9.2, "100 K": 13.9, "200 K": 19.0, "298 K": 21.4, "600 K": 23.8, "1000 K": 24.5}, "isochoric_specific_heat_at_298_K_J_per_g_K": 0.426, "mean_on_site_force_constant_N_per_m": {"Cs": 27, "I": 650, "O": 278, "F": 97}, "rms_displacement_along_one_axis_at_298_K_Å": {"Cs": 0.175, "I": 0.156, "O": 0.197, "F": 0.217}, "rms_displacement_along_one_axis_at_0_K_Å": {"Cs": 0.052, "I": 0.044, "O": 0.075, "F": 0.083}, "rms_displacement_by_axis_at_298_K_Å": {"Cs": {"a": 0.192, "b": 0.168, "c": 0.164}, "I": {"a": 0.154, "b": 0.161, "c": 0.152}, "O": {"a": 0.189, "b": 0.192, "c": 0.209}, "F": {"a": 0.229, "b": 0.216, "c": 0.204}}}, "ground_state": {"method": "r²SCAN", "program": "dft", "energy_above_hull_meV_per_atom": 0, "magnetic_order": "none"}, "notes_on_the_results": {"notes": ["For the interpolation, each force constant, apart from the dipoles' part, which is summed by Ewald's method, is shared among its pair's periodic images, with weights that fall as the seventh power of their distance, and the shares are then adjusted to meet Born and Huang's conditions of rotational invariance and zero stress. That leaves the modes at the superlattice's own wavevectors as they were calculated.", "The zone's boundary is listed only where a wave doubles the cell. The softest mode there has 37% of its kinetic energy on I, 36% on Cs and 23% on F, and moves the atoms mostly along b.", "The dispersion's lines are in the reciprocal axes of the conventional cell, and run from Γ up to the wave that doubles the primitive cell. A point with * is interpolated, which is least sure for the lowest branches, and can make a real mode imaginary, or an imaginary one real. At ζ = 0 the longitudinal modes have their shift for that direction."]}, "run_times": {"this_property": ["r²SCAN single point (28 atoms, 32 k-points): 42 s on 4 vCPUs (AMD EPYC).", "r²SCAN single point, 108 runs: from 14 s (28 atoms, 32 k-points) to 38 s (56 atoms, 16 k-points) on 16 vCPUs (AMD EPYC), summing to 48 min.", "r²SCAN DFPT permittivity and Born charges with their ground state (28 atoms, 18 k-points, further k-points of its own for the field's response): 21 s on 16 vCPUs (AMD EPYC).", "phonopy, phonon spectrum and thermal properties from given force constants (28 atoms): 5 s on 4 vCPUs (AMD EPYC).", "phonopy, phonon spectrum and thermal properties from given force constants (28 atoms): 44 s on 1 vCPU (Intel Xeon).", "phonopy, phonon density of states from given force constants (28 atoms): 6 s on 1 vCPU (Intel Xeon).", "phonopy, phonon dispersion from given force constants (28 atoms): 1 s on 1 vCPU (Intel Xeon).", "Together these used 13 vCPU-hours."]}}